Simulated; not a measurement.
{"material": "amorphous Si₇₀Al₁₅Sr₁₅ oxide", "nominal_atomic_percent": {"Al": 5.41, "O": 63.96, "Si": 25.23, "Sr": 5.41}, "how_its_cells_were_made": "The learned potential PET-MAD-S 1.6 cooled 6 melts of about 99 atoms (starting temperature 3900 to 4500 K) at 85 to 99 K/ps, with its pressure corrected to DFT's, to 45% of their starting temperature, and then to 300 K in a few ps. VASP, in r²SCAN+rVV10 without spin, then relaxed each glass's atoms and volume at 0 K. Springs kept the hot anions from pairing. So fast a quench leaves more disorder than a real glass has, and the composition may really crystallise or unmix.", "cell": "Number 4 of 6. One cell's values scatter about the glass's.", "atoms_in_the_cell": {"Al": 6, "O": 64, "Si": 25, "Sr": 5}, "structure": {"method": "A learned potential's quench, last relaxed in r²SCAN+rVV10 by our DFT code.", "cubic_cell_side_angstrom": 11.237, "positions_angstrom": {"Al": [[6.73, 8.47, 3.43], [7.05, 2.89, 0.48], [0.62, 5.92, 9.38], [7.08, 5.98, 8.43], [9.94, 4.98, 4.61], [2.6, 3.53, 7.8]], "O": [[10.82, 3.55, 4.24], [3.08, 8.25, 3.75], [0.57, 10.11, 4.69], [0.29, 0.18, 9.44], [6.46, 10.36, 0.26], [5.53, 3.12, 10.82], [1.86, 11.2, 7.35], [8.45, 6.27, 9.63], [6.18, 5.7, 5.5], [10.7, 5.67, 6.1], [4.24, 9.74, 1.71], [10.19, 6.28, 3.49], [2.77, 0.56, 2.88], [8.26, 4.5, 4.72], [10.62, 4.95, 10.19], [1.5, 5.22, 7.94], [1.82, 8.6, 7.31], [8.22, 1.53, 6.88], [10.09, 8.39, 1.91], [3.77, 2.97, 6.59], [2.16, 3.56, 3.7], [6.57, 8.28, 5.13], [6.28, 7.25, 7.6], [6.6, 10.12, 2.91], [9.24, 6.02, 1.0], [9.28, 8.37, 10.67], [5.36, 0.88, 8.74], [5.94, 5.01, 9.22], [4.11, 10.01, 7.53], [1.57, 2.46, 1.41], [7.68, 1.42, 11.05], [3.07, 7.47, 1.21], [5.25, 0.9, 1.71], [0.13, 0.49, 2.56], [4.29, 5.49, 0.01], [10.83, 1.37, 7.18], [5.39, 7.67, 2.59], [1.08, 1.42, 4.85], [10.84, 7.23, 8.74], [7.87, 4.83, 7.37], [6.68, 10.2, 7.35], [6.31, 3.18, 6.14], [2.46, 10.0, 9.62], [2.11, 5.0, 1.41], [5.07, 0.72, 6.11], [1.39, 3.76, 6.11], [7.88, 7.31, 2.83], [4.01, 3.23, 1.88], [9.11, 10.59, 0.65], [9.37, 10.43, 6.97], [8.17, 10.71, 9.42], [1.7, 2.23, 8.57], [0.28, 9.46, 0.01], [8.58, 8.42, 8.14], [6.56, 3.05, 2.15], [1.83, 6.41, 5.44], [3.85, 5.71, 3.77], [9.81, 0.64, 4.82], [4.93, 2.3, 4.14], [4.21, 7.35, 5.91], [1.88, 6.38, 10.42], [8.16, 4.01, 10.97], [3.57, 3.82, 9.28], [1.84, 0.22, 0.4]], "Si": [[9.19, 5.22, 10.84], [7.85, 11.07, 10.98], [3.92, 8.25, 2.31], [1.01, 3.02, 4.68], [9.5, 0.77, 6.42], [4.97, 2.33, 5.77], [5.66, 10.55, 1.69], [4.79, 4.43, 10.13], [5.82, 7.23, 6.08], [1.18, 10.54, 10.49], [5.16, 2.28, 2.55], [9.37, 6.98, 2.32], [8.14, 10.0, 7.97], [1.59, 0.88, 1.9], [2.44, 3.61, 2.13], [1.02, 5.35, 6.37], [7.22, 4.52, 5.93], [5.33, 11.1, 7.51], [0.83, 0.98, 8.11], [2.81, 6.09, 0.43], [9.39, 7.62, 9.27], [10.02, 9.26, 0.56], [2.55, 9.81, 7.98], [0.03, 0.28, 4.19], [3.26, 6.83, 4.69]], "Sr": [[11.02, 8.39, 6.16], [2.97, 10.61, 4.9], [7.24, 2.57, 8.65], [6.02, 5.38, 2.97], [3.71, 1.47, 10.38]]}}, "density": {"method": "The volume that VASP's r²SCAN+rVV10 gave after the learned potential's quench.", "known_error": "It was 4% from the measured density (root mean square) in 45 oxide glasses and dense films.", "g_per_cm3": 2.72}, "thermal_conductivity": {"method": "Calculated by the harmonic theory of Allen and Feldman, in r²SCAN+rVV10 without spin, by our plane-wave PAW DFT code. That relaxed the cell's atoms again at its volume, to 0.003 eV/Å, and found its force constants by perturbation theory, at 500 eV and Γ. They were interpolated to 4×4×4 wavevectors, with the long-ranged forces of the Born charges. A mode's diffusivity sums its couplings to the others by the heat flux, and we gave that sum's delta function a Gaussian's standard deviation of 1.4 meV, which is four spacings of the lower half of the modes. The modes have Bose–Einstein statistics, and the structure is frozen at every temperature. Anharmonicity, the long free paths of sound waves, any electrons' heat and a film's interfaces are left out.", "known_error": "It usually reads low, and it failed its check on films. For about 55 bulk oxide glasses at room temperature, it gave a median 0.8 of the measured value, and 0.65 to 1.1 for eight in ten. About a quarter of those were measured as diffusivities, which we multiplied by our own heat capacities. For 19 oxide and nitride films the median was 0.8 too, but that range was 0.5 to 1.6, and it predicted the changes between one laboratory's films no better than assuming none. In–Zn and In–Ga–Zn oxides read 0.45 to 0.75, and no oxide of Hf or Zr could be checked. Other temperatures are nearly unchecked, and the cold values can be much lower still, as Si₃N₄'s was at 100 K.", "at_300_k_w_per_m_k": 0.86, "along_x_y_and_z_at_300_k_w_per_m_k": [0.869, 0.791, 0.919], "by_temperature_w_per_m_k": {"100 K": 0.425, "150 K": 0.593, "200 K": 0.711, "250 K": 0.796, "300 K": 0.86, "400 K": 0.947, "500 K": 1.0, "600 K": 1.04}}, "dielectric_response": {"method": "Perturbation theory in r²SCAN+rVV10 by our DFT code, on a shifted 2×2×2 mesh, with the ions' part from the harmonic modes at Γ. One soft mode can dominate that part in a cell.", "known_error": "These weren't themselves checked against measurements. In 356 oxide cells both constants were a median 2% above those of a method in VASP, whose static constant erred by about 25% against measured oxides. That one was 1.6 to 1.8 times too high for five of nine films with much La or Zr, and only 0.4 to 0.6 of the four highest measured constants, those of Nb₂O₅, SrTa₂O₆, LaLuO₃ and a bismuth borate.", "electronic_dielectric_constant": 2.36, "static_dielectric_constant": 5.82, "mean_born_charges_e": {"Al": 2.71, "O": -1.67, "Si": 3.14, "Sr": 2.39}}, "run_times": ["r²SCAN+rVV10 relaxation, perturbation theory with a field and Allen–Feldman sums in our DFT code (100 atoms): 433 s on 16 vCPUs (AMD EPYC)."]}